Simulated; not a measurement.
{"series": "B vacancy at the dislocations of BAs", "what_changes": "the dislocation", "about": "These values are gathered from the members' own records, and the series may have further members that aren't given here. A pair of members is compared in the methods that have both. The methods disagree on it if two put it in opposite orders, each by more than any stated margin, and it's otherwise too close to tell if one is within that margin. Signs are counted likewise. A percentage is null where the mean size is within the margin. Agreement between methods doesn't show that they're right.", "quantities": [{"quantity": "the binding energy at the best place found, with the Fermi level at mid-gap unless a note says otherwise, in eV (positive for attraction)", "methods_and_checks": ["Plane-wave PAW DFT, on periodic arrays of dislocations 1 to 4 nm apart. r²SCAN relaxed the structures, and the other methods are single points. This kind of calculation missed its small check against measurements. In Si, r²SCAN binds neutral O 44% and neutral B 90% more strongly than measured, and neutral Au 53% more weakly, though measurements average over sites. A weaker check of sites, mostly against images of nitride alloys, passed with 9 of 10: in eight cases in GaN, AlN and diamond (four from one experiment) r²SCAN puts the solute on the observed side of the core, as its size alone would, and in GaN it picks the dislocation that gathers more Al, but not the one that gathers more Mg. Binding energies in other hosts, and the charge levels, are unchecked."], "members": [{"member": "90° Shockley partial (As core; double period)", "note": "Its charge is −1 at the core and 0 in the perfect crystal. Its Fermi level is 15% of the way up the gap. Its record lists doubts.", "r²SCAN": 2.41, "HSE06": 2.24, "dielectric-dependent r²SCAN hybrid": 2.24}, {"member": "90° Shockley partial (B core; double period)", "note": "Its charge is 0 at the core and −1 in the perfect crystal. In r²SCAN the clean cell would itself take up charge at that Fermi level, so the neutral line isn't the true reference there. Its record lists other doubts.", "r²SCAN": 1.19, "HSE06": 1.4, "dielectric-dependent r²SCAN hybrid": 1.3}, {"member": "30° Shockley partial (As core)", "note": "Its charge is −1 at the core and −1 in the perfect crystal. In r²SCAN the clean cell would itself take up charge at that Fermi level, so the neutral line isn't the true reference there. Its record lists other doubts.", "r²SCAN": 1.75, "HSE06": 1.8, "dielectric-dependent r²SCAN hybrid": 1.77}, {"member": "30° Shockley partial (B core)", "note": "Its charge is −1 at the core and −1 in the perfect crystal. In r²SCAN the clean cell would itself take up charge at that Fermi level, so the neutral line isn't the true reference there. Its record lists other doubts.", "r²SCAN": 1.02, "HSE06": 1.08, "dielectric-dependent r²SCAN hybrid": 1.04}], "agreement": {"margin": 0.03, "all methods": {"on_each_member's_sign": {"agree": 4, "disagree": 0}, "on_each_pair's_order": {"agree": 6, "disagree": 0}}, "HSE06 against r²SCAN": {"on_each_member's_sign": {"agree": 4, "disagree": 0}, "on_each_pair's_order": {"agree": 6, "disagree": 0}, "mean_difference": 0.0375, "mean_absolute_difference_as_percent_of_the_mean_size": 7.7, "mean_absolute_difference_in_changes_between_members_as_percent_of_their_mean_size": 24.3}, "dielectric-dependent r²SCAN hybrid against r²SCAN": {"on_each_member's_sign": {"agree": 4, "disagree": 0}, "on_each_pair's_order": {"agree": 6, "disagree": 0}, "mean_difference": -0.005, "mean_absolute_difference_as_percent_of_the_mean_size": 5.0, "mean_absolute_difference_in_changes_between_members_as_percent_of_their_mean_size": 17.8}}}]}